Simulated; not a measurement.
{"formula": "Rb3ZnNi2F9", "space_group": "P-3m1", "property": "relaxed structure and formation energy", "method": {"name": "r²SCAN+U (U = 2.4 eV on Ni)", "program": "dft", "known_error": "On oxides and halides with a U in our tests, it missed measured formation enthalpies by 0.03 eV per atom and volumes by 1% on average. Its competing phases and elements may have used any of our builds. Put on one zero, their energies agreed within 0.13 meV per atom in nine of ten, but about one magnetic run in fifty ended in another state."}, "notes": ["A learned potential took the relaxation's first steps, and DFT finished it. No distortion of lower symmetry was looked for, except any that an order of spins or orbitals brings, so the crystal may be unstable against one.", "The hull is built from a list of measured and predicted phases of these elements, in the same method. Most of those were relaxed by a learned potential and then loosely by DFT, which in a few left the potential's cell as it was.", "The energies of the metals with a U, and of O₂, F₂ and Cl₂, each have a shift that is fitted to measured formation enthalpies.", "In our tests on fluorides of Cr and Co, the method favoured the metal's higher valence by about 0.2 eV per metal atom, which bears on the energy above the hull.", "A label such as Rb1 counts that element's sites, in the structure's order.", "The formation energy is relative to bcc Rb, hcp Zn, Ni's fitted energy and F₂'s fitted energy.", "Our list of phases has no other structure of this formula, so none was compared.", "In our tests on five chlorides and bromides, the gap in r²SCAN with a U was up to 1.5 eV too narrow. We have tested no fluoride, whose gap may be several eV too narrow.", "r²SCAN+U can choose the wrong magnetic order, or give one to a crystal that really has none."], "caution": "Some of these results are doubtful; see the notes after them.", "structure": {"cell": {"a": 5.779, "c": 7.078}, "sites": [["Rb", "1a", 0, 0, 0], ["Rb", "2d", "1/3", "2/3", 0.3325], ["Zn", "1b", 0, 0, 0.5], ["Ni", "2d", "1/3", "2/3", 0.8337], ["F", "3e", 0.5, 0, 0], ["F", "6i", 0.1674, 0.8326, 0.6675]], "relaxed_in": "r²SCAN+U (U = 2.4 eV on Ni)", "before_relaxation": {"source": "a calculated one from the Alexandria database", "space_group": "P-3m1", "cell": {"a": 5.866, "c": 7.183}, "sites": [["Rb", "1a", 0, 0, 0], ["Rb", "2d", "1/3", "2/3", 0.3329], ["Zn", "1b", 0, 0, 0.5], ["Ni", "2d", "1/3", "2/3", 0.8345], ["F", "3e", 0.5, 0, 0], ["F", "6i", 0.168, 0.832, 0.6682]]}}, "values": {"formation_energy_eV_per_atom": -2.708, "energy_above_hull_meV_per_atom": 2, "band_gap_eV": 5.13, "gap_is_direct": true, "least_direct_gap_eV": 5.13, "density_g_per_cm3": 4.95, "volume_Å3_per_atom": 13.65, "magnetic_order": "antiferromagnetic", "kind_of_order_is_decided_in_this_method": true, "net_moment_μB_per_formula_unit": 0.0, "dimensions_of_bonding": 3, "is_polar": false, "nearest_neighbours_Å": {"Ni–F": 2.04, "Zn–F": 2.05, "Rb–F": 2.88}, "neighbours": {"Rb1": "12 F at 2.89 Å [RbF₁₂ cuboctahedron]", "Rb2": "12 F (3 at 2.88 and 9 at 2.89 Å) [RbF₁₂ cuboctahedron]", "Zn": "6 F at 2.05 Å [ZnF₆ octahedron]", "Ni": "6 F at 2.04 Å [NiF₆ octahedron]", "F1": "2 Ni at 2.04 Å (180° apart) and 4 Rb (2 at 2.88 and 2 at 2.89 Å)", "F2": "1 Ni at 2.04 Å, 1 Zn at 2.05 Å (Ni–F–Zn 180°) and 4 Rb at 2.89 Å"}, "shortest_distances_of_other_pairs_Å": {"Rb–Ni": 3.53, "Rb–Zn": 3.54}, "lowest_mixture_of_other_formulas": [{"formula": "RbNiF3", "space_group": "Pm-3m", "share_of_atoms": 0.667, "formation_energy_eV_per_atom": -2.649, "structure_is_by_analogy": true}, {"formula": "RbZnF3", "space_group": "Pm-3m", "share_of_atoms": 0.333, "formation_energy_eV_per_atom": -2.83, "structure_is_by_analogy": true}], "energy_above_that_mixture_meV_per_atom": 2}, "notes_on_the_results": {"notes": ["Through its 6 F, Zn shares corners with 6 Ni. Through its 6 F, Ni shares corners with 3 Zn and 3 Ni (Ni–F–Ni 180°). That count leaves out Rb.", "The RbNiF₃ in the mixture lies 2 meV per atom below a measured form, which is in space group P6_3/mmc (COD 1526766).", "In rougher runs, whose k-points may differ, another magnetic order lies only 1.1 meV per Ni above the one that is given, and has a gap in r²SCAN+U that is about 0.3 eV narrower.", "Occupations of the d shells' natural orbitals, out of 1 for each spin, with U = 2.4 eV on Ni: Ni, majority 1.00 × 5 and minority 1.00 × 3, 0.10 × 2.", "The band gap is direct, at L. The valence bands are as high at K, to within 0.01 eV."]}, "run_times": {"relaxation_and_ground_state": ["The learned potential PET-OMat, first guess at the structure, which DFT may not use (15 atoms): 8 s on 4 vCPUs (AMD EPYC).", "r²SCAN+U single point, 9 runs: from 12 s (15 atoms, 36 k-points, light settings) to 39 s (30 atoms, 18 k-points, spin-polarised, light settings) on 4 vCPUs (Intel Xeon), summing to 3.9 min.", "r²SCAN+U single point, 4 runs (spin-polarised): from 5 s to 20 s (both of those: 15 atoms, 243 k-points) on 16 vCPUs, summing to 43 s.", "r²SCAN+U relaxation (15 atoms, 4×4×4 k-mesh, spin-polarised, 5 steps): 17 s on 16 vCPUs (Intel Xeon).", "r²SCAN+U single point with band energies, 2 runs (15 atoms, 243 k-points, spin-polarised): 12 s (bands at 22 k-points) and 38 s (bands at 40 k-points) on 16 vCPUs.", "Together these used 45 vCPU-minutes."]}}